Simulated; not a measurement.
{"formula": "CeCu6O8Cl", "space_group": "Fm-3m", "property": "relaxed structure and formation energy", "method": {"name": "r²SCAN", "program": "dft", "known_error": "On oxides and halides in our tests, it missed measured formation enthalpies by 0.07 eV per atom and volumes by 1% on average. Its competing phases and elements may have used any of our builds. Put on one zero, their energies agreed within 0.13 meV per atom in nine of ten, but about one magnetic run in fifty ended in another state."}, "notes": ["A learned potential took the relaxation's first steps, and DFT finished it. No distortion of lower symmetry was looked for, except any that an order of spins or orbitals brings, so the crystal may be unstable against one.", "The hull is built from a list of measured and predicted phases of these elements, in the same method. Most of those were relaxed by a learned potential and then loosely by DFT, which in a few left the potential's cell as it was.", "In our tests the cohesive energies of 22 transition metals missed by 0.4 eV per atom on average, and a compound carries its elements' errors in proportion.", "The formation energy is relative to fcc Ce, fcc Cu, O₂ molecules and Cl₂ molecules.", "Our list of phases has no other structure of this formula, so none was compared.", "r²SCAN leaves the 4f electron of trivalent Ce at the Fermi level, which can make an insulator a metal. A partly filled 4f shell has several states in r²SCAN, and a calculation can end in one that is up to 0.1 eV per atom above the lowest. r²SCAN binds monovalent Cu in oxides too weakly against divalent Cu and the metal, by about 0.1 eV for each Cu atom in our test against measurement. So it makes Cu₂O unstable against CuO and Cu, though the real one is stable.", "Without a U, r²SCAN can turn an insulating oxide or halide with moments into a metal.", "r²SCAN can give a metal moments that are too large, or that the real one lacks, and can choose the wrong order."], "caution": "Some of these results are doubtful; see the notes after them.", "values": {"formation_energy_eV_per_atom": -1.324, "energy_above_hull_meV_per_atom": 0, "cohesive_energy_eV_per_atom": 4.53, "band_gap_eV": 0.0, "states_at_fermi_level_per_eV_per_atom": 0.09, "unenhanced_sommerfeld_coefficient_mJ_per_K2_per_mol_of_atoms": 0.21, "density_g_per_cm3": 5.72, "volume_Å3_per_atom": 12.42, "magnetic_order": "ferrimagnetic", "kind_of_order_is_decided_in_this_method": true, "net_moment_μB_per_formula_unit": 1.0, "dimensions_of_bonding": 3, "is_polar": false, "nearest_neighbours_Å": {"Cu–O": 1.92, "Ce–O": 2.32, "Cu–Cl": 3.28}, "neighbours": {"Ce": "8 O at 2.32 Å [CeO₈ cube]", "Cu": "4 O at 1.92 Å, 2 Ce at 3.28 Å, 8 Cu at 3.28 Å and 2 Cl at 3.28 Å", "O": "3 Cu at 1.92 Å and 1 Ce at 2.32 Å", "Cl": "12 Cu at 3.28 Å"}, "lowest_mixture_of_other_formulas": [{"formula": "CuO", "space_group": "C2/c", "share_of_atoms": 0.417, "formation_energy_eV_per_atom": -0.771, "structure_is_from": "the Materials Project"}, {"formula": "Cu7O8Cl", "space_group": "Fm-3m", "share_of_atoms": 0.333, "formation_energy_eV_per_atom": -0.733, "structure_is_by_analogy": true}, {"formula": "CeO2", "space_group": "Fm-3m", "share_of_atoms": 0.188, "formation_energy_eV_per_atom": -3.718, "structure_is_from": "the Materials Project"}, {"formula": "CuCl2", "space_group": "C2/m", "share_of_atoms": 0.062, "formation_energy_eV_per_atom": -0.755, "structure_is_from": "the Materials Project"}], "energy_above_that_mixture_meV_per_atom": -14}, "structure": {"cell": {"a": 9.264}, "sites": [["Ce", "4a", 0, 0, 0], ["Cu", "24d", 0, 0.25, 0.25], ["O", "32f", 0.1449, 0.1449, 0.1449], ["Cl", "4b", 0.5, 0.5, 0.5]], "relaxed_in": "r²SCAN", "before_relaxation": {"source": "a calculated one, made by putting other elements into a structure from the Materials Project or the Crystallography Open Database and relaxing it with the learned potential PET-OMat", "space_group": "Fm-3m", "cell": {"a": 9.34}, "sites": [["Ce", "4a", 0, 0, 0], ["Cu", "24d", 0, 0.25, 0.25], ["O", "32f", 0.145, 0.145, 0.145], ["Cl", "4b", 0.5, 0.5, 0.5]]}}, "notes_on_the_results": {"notes": ["The states at the Fermi level are averaged over about 0.1 eV. Its bands overlap so little that this average may be what gives it most of them, so they and the Sommerfeld coefficient are only rough.", "Through its 8 O, Ce shares edges with 12 Cu. Through its 4 O and 2 Cl, Cu shares edges with 2 Ce and 8 Cu, and corners with 14 Cu (Cu–Cl–Cu 90 to 180°).", "The relaxed crystal is itself among the listed phases, one built by analogy with a form of YCu₆ClO₈.", "It has no gap, as the valence and conduction bands overlap, by at least 0.15 eV."]}, "run_times": {"relaxation_and_ground_state": ["The learned potential PET-MAD, first guess at the structure, which DFT may not use (16 atoms): 12 s on 4 vCPUs (AMD EPYC).", "r²SCAN single point, 8 runs (16 atoms): from 13 s (5×5×5 k-mesh, light settings) to 36 s (4×4×4 k-mesh, spin-polarised) on 4 vCPUs (Intel Xeon), summing to 3.7 min.", "r²SCAN single point, 6 runs (spin-polarised, light settings): from 8 s (16 atoms, 5×5×5 k-mesh) to 21 s (32 atoms, 64 k-points) on 16 vCPUs, summing to 92 s.", "r²SCAN relaxation, 10 runs (spin-polarised): from 9 s (16 atoms, 6×6×6 k-mesh, 5 steps) to 2.5 min (32 atoms, 96 k-points, 8 steps) on 16 vCPUs, summing to 6.0 min.", "r²SCAN single point with band energies, 5 runs (16 atoms, 432 k-points, spin-polarised): from 11 s (bands at 17 k-points) to 93 s (bands at 339 k-points) on 16 vCPUs, summing to 2.6 min.", "Together these used 3.0 vCPU-hours."]}}